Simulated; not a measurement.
{"formula": "C6O10N10F2", "space_group": "P2_1/c", "property": "spin–orbit splittings at the band edges", "method": {"name": "r²SCAN with spin–orbit coupling", "program": "dft", "known_error": "In our tests on 11 semiconductors with no atom heavier than tellurium, r²SCAN's split-off energies were typically 5% under the measured ones (in Carrier and Wei, arXiv:cond-mat/0403409), while its gaps are usually too narrow, and its spin splittings have had only one test against measurement (Sakano et al., arXiv:1205.3005)."}, "notes": ["The bands, and so the gap, were made self-consistent with spin–orbit coupling, with no atom moved.", "The crystal has an inversion, which with time reversal keeps every level twofold, so no band's spins are split.", "The remaining notes are on the crystal's structure and ground state.", "In a crystal of molecules, the gap in r²SCAN+rVV10 was typically 35 to 45% narrower than by G₀W₀ in our tests."], "structure": {"cell": {"a": 7.106, "b": 7.616, "c": 14.173, "beta": 118.44}, "sites": [["C", "4e", 0.1989, 0.138, 0.0081], ["C", "4e", 0.2331, 0.2422, 0.6908], ["C", "4e", 0.2761, 0.2463, 0.5982], ["O", "4e", 0.0645, 0.7098, 0.7813], ["O", "4e", 0.0718, 0.5762, 0.9191], ["O", "4e", 0.3355, 0.5391, 0.269], ["O", "4e", 0.4335, 0.1915, 0.5064], ["O", "4e", 0.4395, 0.6761, 0.6585], ["N", "4e", 0.0072, 0.1691, 0.6599], ["N", "4e", 0.049, 0.0045, 0.973], ["N", "4e", 0.3003, 0.1746, 0.9537], ["N", "4e", 0.3932, 0.1119, 0.7766], ["N", "4e", 0.4189, 0.1431, 0.5955], ["F", "4e", 0.2566, 0.1048, 0.2386]], "relaxed_in": "r²SCAN+rVV10", "starting_structure": "a measured one from the Crystallography Open Database"}, "values": {"r²SCAN_gap_without_the_coupling_eV": 2.54, "r²SCAN_gap_with_the_coupling_eV": 2.54, "valence_top_at": "Γ", "conduction_bottom_at": "Γ", "valence_spin_splitting_meV": 0, "valence_spin_splitting_coefficient_α_eV_Å": 0, "conduction_spin_splitting_meV": 0, "conduction_spin_splitting_coefficient_α_eV_Å": 0}, "ground_state": {"method": "r²SCAN+rVV10", "program": "dft", "energy_above_hull_meV_per_atom": 909, "magnetic_order": "none"}, "notes_on_the_results": {"notes": ["Without the coupling, neither edge is a threefold level that lies clear of the other bands, so no split-off energy is given."]}, "run_times": {"this_property": ["r²SCAN single point, 2 runs (56 atoms): 11 s (18 k-points) and 28 s (75 k-points) on 16 vCPUs (Intel Xeon).", "r²SCAN single point with band energies, 2 runs (56 atoms, 18 k-points): 29 s (bands at 5 k-points) and 74 s (bands at 66 k-points) on 16 vCPUs.", "r²SCAN+SOC single point with band energies (56 atoms, 18 k-points, with a search for the band edges): 83 min on 16 vCPUs (Intel Xeon).", "Together these used 23 vCPU-hours."]}}